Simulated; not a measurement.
{"material": "amorphous SiO₂/largely crystalline HfO₂ with an oxide layer of 50% Pb and 50% Sr", "family": "dipole layers between amorphous silica and largely crystalline hafnia", "design": {"dopant": "Sr", "codopant": "Pb", "share": 50}, "added_cations_1e14_per_cm2": {"Pb": 3.63, "Sr": 3.63}, "method": "Learned potentials made this structure. NEP89 quenched the two films, and PET-MAD relaxed them, and then, with every mass set to 25 u, melted the middle of the stack at 5000 K, held it at 3200 K for 4.5 ps, cooled it to 1400 K in 9 ps and then to 100 K, and relaxed it. r²SCAN at 500 eV (PAW, Γ point, dipole correction) then relaxed it for up to 12 steps, towards 0.12 eV/Å. Atoms tagged 0 stayed where the potentials put them, and those tagged 2 moved as one body. The undoped stacks' and crystalline oxides' values were calculated beforehand in the DFT code, with the same PAW files. A threshold shift is the vacuum step of a blank, which is the same stack with a layer of HfO₂, less this stack's.", "check_against_measurements": "This method missed its check: for six elements, differences between mean shifts were 0.32 V off, where 0.25 was allowed and predicting no change gives 0.44. That supports a large change's direction, and not its size. The other quantities are unchecked. No measured shift was compared for Pb. Measured with Sr alone, in other stacks: the most negative of five caps of unknown dose (Kirsch et al., Applied Physics Letters, 2008), whose shifts were 0.25 to 0.6 V in size (Sivasubramani et al., VLSI Symposium 2007).", "limits": "There is no silicon channel, gate metal or fixed charge, and the layer was put at the interface by hand. The potentials have no explicit long-range electrostatics. PET-MAD's energies favour large dipoles more than r²SCAN's do, so it probably exaggerates differences between layers. The slab's free faces can set its gap. The melt's height is fixed by an assumed volume for each oxide, which the added thickness mostly repeats.", "note": "This is one small glass. Its step scatters from glass to glass by 0.6 to 1.2 V, depending on the layer, so only the mean of many is a prediction. A state's shares are as the DFT code divides it among the atoms, and another division would give other shares.", "zero_of_the_shifts": "The blank only adds HfO₂ to HfO₂, which should shift nothing, yet its vacuum step lies 0.26 ± 0.05 V from that of the stack with no layer, for an unknown cause. So the zero of these shifts is unsure by about that much, and those from the blank were mostly more negative than the measured ones.", "threshold_shift_of_all_cells_V": {"mean": -1.064, "standard_error": 0.081, "cells": 126, "mean_from_the_stack_with_no_layer": -0.791}, "r2SCAN": {"vacuum_step_hafnia_less_silica_eV": 0.554, "slab_gap_eV": 3.291, "highest_filled_state_shares": {"O": 0.95, "Si": 0.0, "Hf": 0.05, "Pb": 0.0, "Sr": 0.0}, "lowest_empty_state_shares": {"O": 0.42, "Si": 0.03, "Hf": 0.01, "Pb": 0.49, "Sr": 0.05}, "threshold_shift_V": -2.478, "largest_force_left_eV_per_angstrom": 0.205, "dopants": {"Pb": {"effective_coordination_number": 3.43, "oxygen_bond_angstrom": 2.312, "share_of_its_oxygens_on_Si": 0.09, "share_of_its_oxygens_on_Hf": 0.82}, "Sr": {"effective_coordination_number": 5.09, "oxygen_bond_angstrom": 2.52, "share_of_its_oxygens_on_Si": 0.22, "share_of_its_oxygens_on_Hf": 0.78}}, "Si_O_Si_bridges": 45, "oxygens_on_one_Si": 6, "O_O_bonds": 0}, "structure_from_the_learned_potentials": {"cell_angstrom": [10.5, 10.5, 29.0], "elements": "O O O O O Si O Si O O O O Si O Si O Si O Si O O O O Si O Si Si Si O Si O O O Si O Si Si O Si Si O O Si O O Si O Si O O O O O O O Si Si O O O O Si O O O O O O Si O O Si O O O O Hf O Hf Hf Hf Hf O O O O O O O Hf O O O O O O Hf O Hf Hf O O O O O O Hf O O O O Hf O Hf O O O Hf O Hf O O O O Hf O O O O O Hf Hf Hf O O Hf Hf O O Hf O Hf Hf Hf O Pb O Sr Pb O O Pb Sr O O Sr O Sr Pb O", "tags": "1110100010101001100111111110100100011111110100100011001110100000010000101121112222212122212111212212111121221121212122222211221222121111121121121111111111111111", "positions_angstrom": [[3.836, 1.989, 9.935], [2.616, 7.788, 9.764], [5.542, 5.654, 11.412], [7.817, 4.798, 7.814], [10.127, 3.603, 11.973], [1.522, 1.25, 6.064], [5.402, 3.393, 7.557], [4.64, 0.647, 6.195], [6.26, 9.959, 12.653], [2.52, 8.545, 5.244], [3.968, 4.757, 9.574], [1.077, 5.396, 6.544], [4.287, 0.596, 9.198], [9.558, 6.74, 7.775], [8.636, 4.002, 6.658], [9.37, 0.96, 8.964], [2.735, 7.827, 11.379], [3.071, 0.876, 5.95], [10.462, 2.067, 8.417], [3.986, 8.759, 11.924], [1.421, 8.442, 12.029], [7.419, 6.55, 9.606], [4.186, 1.0, 12.317], [9.606, 5.092, 11.612], [8.322, 9.719, 10.864], [0.119, 5.846, 14.427], [4.877, 10.098, 11.797], [1.106, 8.886, 5.961], [7.976, 5.207, 11.903], [4.436, 5.568, 5.562], [0.708, 10.421, 5.501], [0.595, 2.785, 9.717], [4.964, 9.688, 5.561], [10.241, 6.297, 6.356], [1.336, 2.779, 5.458], [7.611, 9.144, 12.192], [4.049, 5.112, 11.135], [10.07, 1.012, 11.467], [3.424, 2.205, 11.5], [8.769, 0.756, 10.469], [3.046, 6.247, 11.7], [9.645, 5.356, 9.988], [2.011, 4.146, 6.09], [7.604, 1.788, 10.752], [1.316, 8.785, 7.587], [4.153, 4.334, 8.042], [1.872, 2.096, 11.9], [5.995, 3.208, 6.033], [0.04, 7.7, 5.578], [4.352, 5.691, 7.183], [10.312, 6.059, 12.705], [1.237, 4.776, 14.795], [7.597, 3.036, 5.927], [9.241, 5.176, 5.689], [2.915, 10.255, 9.094], [0.417, 2.376, 11.274], [6.987, 6.266, 11.127], [9.753, 3.099, 7.399], [7.038, 7.633, 11.982], [5.626, 4.54, 5.168], [3.855, 8.33, 7.482], [4.02, 8.399, 5.853], [4.667, 7.1, 5.116], [5.421, 1.825, 5.429], [1.115, 1.322, 7.608], [5.264, 10.316, 10.24], [2.792, 3.655, 7.443], [5.012, 0.698, 7.779], [2.661, 8.774, 8.505], [3.067, 4.83, 5.048], [3.858, 3.708, 11.945], [8.626, 5.834, 8.744], [5.172, 6.016, 15.908], [2.238, 5.659, 20.347], [2.252, 2.06, 23.95], [0.597, 7.41, 14.76], [4.098, 9.407, 19.756], [7.194, 5.761, 18.138], [7.502, 8.457, 23.523], [2.25, 5.871, 22.428], [0.501, 8.458, 23.526], [0.502, 3.207, 23.526], [7.502, 6.984, 22.135], [0.673, 10.28, 14.592], [0.501, 9.709, 21.941], [7.805, 1.852, 14.106], [0.502, 1.736, 22.136], [5.752, 7.312, 23.95], [0.502, 4.459, 21.943], [5.622, 6.978, 17.591], [9.249, 9.751, 23.897], [5.968, 3.208, 19.584], [2.291, 3.2, 20.088], [7.506, 0.471, 18.354], [9.25, 2.06, 23.949], [9.298, 5.604, 20.282], [4.002, 8.457, 23.527], [7.5, 1.734, 22.135], [5.564, 1.581, 18.452], [5.751, 5.871, 22.427], [5.655, 5.62, 20.38], [2.318, 8.349, 20.164], [3.874, 5.569, 18.263], [5.682, 0.365, 20.28], [2.251, 7.31, 23.952], [8.794, 3.242, 19.385], [5.75, 0.622, 22.425], [9.251, 7.31, 23.951], [9.158, 8.518, 19.454], [0.938, 8.252, 18.005], [3.999, 4.457, 21.944], [0.529, 9.428, 19.746], [7.501, 9.708, 21.94], [0.167, 8.822, 13.51], [3.999, 9.707, 21.942], [6.04, 1.816, 16.552], [2.249, 9.752, 23.9], [2.25, 0.622, 22.426], [0.502, 6.985, 22.136], [9.251, 0.622, 22.424], [5.751, 2.061, 23.95], [5.75, 4.503, 23.902], [9.1, 1.778, 16.54], [9.344, 0.43, 20.302], [7.501, 3.206, 23.526], [4.001, 1.735, 22.137], [0.523, 2.83, 18.41], [4.001, 6.983, 22.139], [7.499, 4.458, 21.942], [2.248, 4.502, 23.903], [7.445, 4.699, 19.814], [9.252, 5.871, 22.427], [7.525, 9.58, 19.844], [0.574, 0.293, 18.243], [2.129, 1.701, 16.479], [2.234, 1.733, 18.647], [4.081, 4.28, 19.805], [9.251, 4.5, 23.899], [6.92, 8.123, 16.518], [9.4, 1.567, 18.535], [5.752, 9.752, 23.899], [0.502, 4.366, 19.758], [2.307, 6.908, 18.726], [4.001, 3.206, 23.527], [3.922, 2.881, 18.215], [0.438, 2.162, 15.097], [3.851, 8.12, 18.041], [3.303, 4.327, 16.212], [7.557, 3.284, 15.826], [5.952, 8.415, 19.42], [3.934, 0.301, 18.29], [6.726, 2.683, 12.51], [7.47, 10.479, 15.786], [0.85, 5.54, 18.178], [2.226, 0.388, 20.259], [7.02, 6.687, 14.616], [8.611, 9.016, 13.452], [9.365, 6.887, 17.603], [2.176, 9.79, 16.438], [9.171, 5.723, 15.126]]}, "structure_after_r2SCAN": {"cell_angstrom": [10.5, 10.5, 29.0], "elements": "O O O O O Si O Si O O O O Si O Si O Si O Si O O O O Si O Si Si Si O Si O O O Si O Si Si O Si Si O O Si O O Si O Si O O O O O O O Si Si O O O O Si O O O O O O Si O O Si O O O O Hf O Hf Hf Hf Hf O O O O O O O Hf O O O O O O Hf O Hf Hf O O O O O O Hf O O O O Hf O Hf O O O Hf O Hf O O O O Hf O O O O O Hf Hf Hf O O Hf Hf O O Hf O Hf Hf Hf O Pb O Sr Pb O O Pb Sr O O Sr O Sr Pb O", "tags": "1110100010101001100111111110100100011111110100100011001110100000010000101121112222212122212111212212111121221121212122222211221222121111121121121111111111111111", "positions_angstrom": [[3.852, 1.992, 9.921], [2.671, 7.76, 9.732], [5.596, 5.648, 11.358], [7.817, 4.798, 7.814], [10.136, 3.605, 11.936], [1.522, 1.25, 6.064], [5.402, 3.393, 7.557], [4.64, 0.647, 6.195], [6.301, 9.994, 12.633], [2.52, 8.545, 5.244], [3.967, 4.757, 9.568], [1.077, 5.396, 6.544], [4.296, 0.594, 9.205], [9.558, 6.74, 7.775], [8.636, 4.002, 6.658], [9.372, 0.963, 8.933], [2.795, 7.832, 11.351], [3.071, 0.876, 5.95], [10.462, 2.067, 8.417], [4.049, 8.751, 11.902], [1.48, 8.515, 11.916], [7.446, 6.58, 9.593], [4.197, 0.992, 12.307], [9.67, 5.11, 11.573], [8.307, 9.743, 10.796], [0.385, 5.96, 14.272], [4.913, 10.106, 11.789], [1.106, 8.886, 5.961], [8.05, 5.281, 11.905], [4.436, 5.568, 5.562], [0.708, 10.421, 5.501], [0.611, 2.786, 9.7], [4.964, 9.688, 5.561], [10.241, 6.297, 6.356], [1.336, 2.779, 5.458], [7.646, 9.183, 12.157], [4.092, 5.116, 11.134], [10.102, 0.996, 11.421], [3.457, 2.21, 11.492], [8.77, 0.78, 10.443], [3.104, 6.262, 11.695], [9.659, 5.327, 9.941], [2.011, 4.146, 6.09], [7.641, 1.842, 10.737], [1.316, 8.785, 7.587], [4.153, 4.334, 8.042], [1.898, 2.103, 11.857], [5.995, 3.208, 6.033], [0.04, 7.7, 5.578], [4.352, 5.691, 7.183], [10.457, 6.094, 12.566], [1.633, 5.031, 14.534], [7.597, 3.036, 5.927], [9.241, 5.176, 5.689], [2.922, 10.254, 9.088], [0.433, 2.377, 11.26], [7.028, 6.296, 11.122], [9.753, 3.099, 7.399], [7.068, 7.675, 11.948], [5.626, 4.54, 5.168], [3.855, 8.33, 7.482], [4.02, 8.399, 5.853], [4.667, 7.1, 5.116], [5.421, 1.825, 5.429], [1.115, 1.322, 7.608], [5.286, 10.317, 10.225], [2.792, 3.655, 7.443], [5.012, 0.698, 7.779], [2.661, 8.774, 8.505], [3.067, 4.83, 5.048], [3.893, 3.711, 11.931], [8.626, 5.834, 8.744], [5.468, 6.025, 15.72], [2.558, 5.779, 20.145], [2.537, 2.118, 23.756], [0.682, 7.575, 14.593], [4.385, 9.5, 19.558], [7.435, 5.78, 17.952], [7.787, 8.516, 23.329], [2.535, 5.929, 22.234], [0.786, 8.517, 23.332], [0.787, 3.265, 23.331], [7.787, 7.043, 21.941], [0.863, 10.434, 14.436], [0.786, 9.767, 21.747], [8.022, 1.82, 13.957], [0.787, 1.794, 21.941], [6.038, 7.371, 23.755], [0.787, 4.517, 21.749], [5.889, 7.013, 17.411], [9.534, 9.81, 23.702], [6.057, 3.215, 19.724], [2.601, 3.287, 19.914], [7.756, 0.31, 18.102], [9.536, 2.118, 23.755], [9.554, 5.371, 19.977], [4.287, 8.516, 23.332], [7.786, 1.793, 21.941], [5.892, 1.71, 18.351], [6.036, 5.929, 22.233], [5.951, 5.706, 20.163], [2.603, 8.431, 19.942], [4.182, 5.675, 18.063], [5.999, 0.392, 20.081], [2.536, 7.369, 23.757], [8.244, 3.053, 18.444], [6.036, 0.68, 22.231], [9.536, 7.369, 23.757], [9.473, 8.5, 19.359], [1.192, 8.301, 17.796], [4.284, 4.515, 21.75], [0.809, 9.495, 19.571], [7.786, 9.766, 21.745], [0.263, 9.009, 13.388], [4.284, 9.766, 21.748], [6.29, 1.897, 16.415], [2.534, 9.811, 23.705], [2.536, 0.68, 22.232], [0.787, 7.044, 21.942], [9.536, 0.681, 22.23], [6.036, 2.12, 23.756], [6.036, 4.561, 23.707], [9.437, 1.656, 16.286], [9.588, 0.479, 20.083], [7.786, 3.265, 23.332], [4.287, 1.793, 21.942], [0.539, 2.842, 18.618], [4.286, 7.042, 21.945], [7.784, 4.516, 21.748], [2.533, 4.56, 23.708], [7.627, 4.64, 19.586], [9.537, 5.93, 22.232], [7.795, 9.542, 19.666], [0.874, 0.339, 18.021], [2.284, 1.99, 16.398], [2.48, 1.842, 18.5], [4.36, 4.371, 19.637], [9.536, 4.559, 23.705], [7.221, 8.119, 16.351], [9.541, 1.539, 18.292], [6.037, 9.811, 23.704], [0.92, 4.516, 19.621], [2.621, 7.01, 18.49], [4.286, 3.265, 23.333], [4.223, 2.974, 18.052], [0.656, 2.257, 14.928], [4.12, 8.245, 17.782], [3.554, 4.392, 16.036], [7.868, 3.313, 15.832], [6.189, 8.431, 19.243], [4.216, 0.438, 18.141], [6.815, 2.72, 12.561], [7.621, 10.486, 15.624], [1.24, 5.56, 17.937], [2.479, 0.462, 20.067], [7.344, 6.648, 14.51], [8.693, 9.08, 13.371], [9.64, 6.858, 17.468], [2.348, 9.886, 16.358], [9.502, 5.684, 15.041]]}, "run_times": ["melt and quench of 2 cells with the learned potential PET-MAD, 64 runs (160 atoms): 3,573 to 6,079 s each on 4 vCPUs (AMD EPYC, Intel Xeon).", "r²SCAN relaxation, 128 runs (160 atoms): 104 to 586 s each on 16 vCPUs (AMD EPYC, Intel Xeon).", "HSE06 single point, 4 runs (160 atoms): 405 to 635 s each on 16 vCPUs (AMD EPYC)."]}